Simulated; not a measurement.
{"formula": "Na6CdCl8", "space_group": "Fm-3m", "property": "point defect", "of": {"defect": "Ag on Cd's site"}, "method": {"name": "HSE06 supercell at one k-point, with the atoms held where r²SCAN left them after a search in PBEsol, and corrected for its size", "program": "VASP 6.6.1, with our DFT code for the band gap and the permittivities, and pydefect 0.10.1 for the correction"}, "notes": ["Each charge's spin was chosen at a k-point that splits degenerate levels, and in PBEsol unless another came close there, so a higher one may be the true one. Only the nearest neighbours are listed, so longer bonds may be left out.", "The remaining notes are on the crystal's structure and ground state.", "The gap of a halide in r²SCAN is typically 25 to 35% too narrow, by our tests."], "caution": "Some of these results are doubtful; see the notes after them.", "structure": {"cell": {"a": 11.217}, "sites": [["Na", "24d", 0, 0.25, 0.25], ["Cd", "4a", 0, 0, 0], ["Cl", "8c", 0.25, 0.25, 0.25], ["Cl", "24e", 0.2361, 0, 0]], "relaxed_in": "r²SCAN", "starting_structure": "a calculated one from the Materials Project"}, "values": {"host_band_gap_eV": 5.6, "stable_charges": [1, 0, -1], "further_charges_may_be_stable": true, "transition_levels": [{"charges": "+1/0", "above_valence_band_eV": 0.75, "below_conduction_band_eV": 4.85}, {"charges": "0/-1", "above_valence_band_eV": 2.09, "below_conduction_band_eV": 3.51}]}, "ground_state": {"method": "r²SCAN", "program": "our DFT code", "energy_above_hull_meV_per_atom": 0, "magnetic_order": "none"}, "notes_on_the_results": {"notes": ["Charges from +3 to −3 were calculated, in a supercell of 60 atoms whose images lie 11.2 Å apart. There, at one mean-value k-point, away from Γ, VASP relaxed 23 defect structures with PBEsol, and then, with r²SCAN, the best at each charge that the defect held. A relaxation stops, often at its first step in the second functional, once it is predicted to gain under 4 meV more in the first or 8 meV in the second, and that gain is counted. One that runs out of steps may have up to 50 meV left. The size correction (after Kumagai and Oba) uses a static permittivity of 5.4.", "VASP then ran HSE06 on seven of the defect's structures and on the perfect cell, with the atoms held. Those are the states that were stable in r²SCAN or might become so, with any other spin that lay lowest in PBEsol but that neither of the two could hold, and the hybrid hasn't tested any other charge. The valence-band top is the perfect cell's highest level, moved by r²SCAN's step from its k-point to the true top, and the gap of 5.6 eV is HSE06's by our DFT code.", "As the Fermi level rises through the gap, the defect's charge goes from +1 to 0, then −1. (+1/0) lies 0.75 eV above the valence-band top and 4.85 eV below the conduction-band bottom. (0/−1) lies 2.09 eV above the valence-band top and 3.51 eV below the conduction-band bottom.", "Counting from the valence-band top, the study from r²SCAN's energies, in the same gap, has (+1/0) at 0.98 eV; (0/−1) at 2.27 eV.", "At a charge of −1, it has 6 Cl at 2.81 Å, where Cd had 6 Cl at 2.65 Å. At a charge of 0, with one unpaired electron and 46% of the atoms' spin on one Ag, it has 6 Cl at 2.50 to 2.87 Å, where Cd had 6 Cl at 2.65 Å. At a charge of +1, with two unpaired electrons and 33% of the atoms' spin on one Ag, it has 6 Cl at 2.53 Å, where Cd had 6 Cl at 2.65 Å.", "At a charge of +2 the run of a structure that isn't among the stable ones in r²SCAN didn't finish soundly, and is left out.", "Where Ag has a partly filled d or f shell, its levels are less sure, since its structures and spins come from semilocal functionals, and a hybrid too can misplace such a shell. At a charge of +2 a state with three unpaired electrons lay lowest in PBEsol, but had some of its charge in a band. So the one that was kept, with one unpaired electron, may be an excited state, and that charge more stable than it seems.", "HSE06 often makes so wide a gap too narrow, by a few tenths of an eV or, in the widest, by over 2 eV, so levels may lie further from one edge or both than is given, and one just inside the true gap may be missed."], "on_the_method": {"known_error": "Only two deep acceptors' levels were checked, which were 0.06 and 0.13 eV deeper than measured."}}, "run_times": {"this_property": ["Our DFT code, r²SCAN single point (15 atoms, 3×3×3 k-mesh): 8 s on 4 vCPUs (AMD EPYC).", "Our DFT code, HSE06 single point (15 atoms, 16 k-points): 18 s on 16 vCPUs (AMD EPYC).", "Our DFT code, r²SCAN single point with band energies (15 atoms, 4×4×4 k-mesh, bands at 4 k-points): 8 s on 4 vCPUs (AMD EPYC).", "Our DFT code, r²SCAN DFPT Γ-point phonons, permittivity and Born charges with their ground state (15 atoms, 3×3×3 k-mesh, further k-points of its own for the field's response): 25 s on 16 vCPUs (AMD EPYC).", "pydefect, finite-size charge corrections, 39 runs: 2 to 3 s each on 4 vCPUs, summing to 92 s.", "Its runs, timed or not, include those on the perfect crystal, and the semilocal search for the defect's structures."]}}